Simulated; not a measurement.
{"subject": "Diffusion of one Fe adatom at a B step (with a triangular microfacet) of Cu(111)", "series": ["Adatoms at a B step (with a triangular microfacet) of Cu(111), in which the adatom changes", "Fe adatoms at a B step (with a triangular microfacet) of metals' close-packed faces, in which the substrate's metal changes"], "substrate": "The cell has Cu₉₆ and one adatom, in 10.07 × 11.81 Å at 90°, and is 24.2 Å high. It was cut from the fcc crystal (a = 3.561 Å in r²SCAN+rVV10), with close-packed rows along x, and its lowest 48 atoms are held. The slab is the vicinal (3 3 2) face, whose straight steps have no kinks and lie only five or six rows apart. The clean slab was relaxed in each semilocal method, also from one random shake, which found nothing lower by over 0.02 eV. No other reconstruction was tried, whatever the real face does.", "method": {"r²SCAN+rVV10": "Plane-wave PAW in the DFT code, with a cutoff of 510 eV (the middle of a smooth one), 3 × 3 k-points centred on Γ, Gaussian smearing of 0.15 eV extrapolated to zero, and a dipole correction. Spin is collinear, with a free moment. Each site and saddle is converged to 0.03 eV/Å on DFT's own forces, and each saddle's DFT curvature along its path is negative or nearly zero, unless a doubt says otherwise. Forces had an SCF tolerance of 1e-6 eV an atom, which is looser than the default. Each energy had the default, and the program's search for lower electronic states.", "PBEsol": "Converged in the same way at its own lattice constant (+0.1%), with a cutoff of 420 eV. Its points began at r²SCAN+rVV10's, and it had no search of its own for other sites or paths.", "RPBE": "Converged in the same way at its own lattice constant (+3.2%), with a cutoff of 420 eV. Its points began at r²SCAN+rVV10's, and it had no search of its own for other sites or paths.", "search": "The learned potential PET-OMat-S v1.0.0, corrected to this case's 28 r²SCAN+rVV10 points, proposed the structures. From 17 unlike places it found 6 sites and traced 4 paths between sites, and 3 exchanges with one surface atom, of which DFT followed the lowest if it came within about 0.6 eV of the hops. Every energy here is DFT's, but which sites a saddle joins, and the stability of each point in other directions, rest on that corrected potential.", "left_out": "The energies have no zero-point or thermal part, and no spin–orbit coupling. The cell is neutral, and the surface has no defects but those named."}, "known_errors": ["Against 5 measured barriers along steps, r²SCAN+rVV10's median error is 35% (0.27 eV), and against 10 measured Ehrlich–Schwoebel barriers it is 0.15 eV (120% of their mean size), with 0.68 eV the worst. PBEsol's are 39% and 136%, and RPBE's 30% and 98%. Always guessing the median measured value would err by 18% and 0.05 eV (44%), so both miss our marks. It was noticed afterwards that one measured descent probably counts from a trap at the step's brink. Counted so, r²SCAN+rVV10's median error falls to 0.10 eV (85%), which still misses. Real steps have kinks, at which descent can be easier. On flat faces, mostly of metals, r²SCAN+rVV10's barriers have a median error of 26% against 87 measurements, which misses our mark of 20%.", "Against 26 measured adsorption energies of metal atoms, nearly all on metals, r²SCAN+rVV10's median error is 26% (0.53 eV; always guessing the measured median gives 15%), and it binds too strongly in 21. That misses our mark of 10%.", "A harder search from other starts, begun on another potential, was made for 7 random cases of this sort (1 slower one had not ended, and may do worse). It changed none of 27 barriers by over 0.03 eV, and 1 more had a value in only one of the searches. Rearranged structures are only met by chance, and it met one over 0.1 eV below the usual search's lowest in none of those cases.", "In 4 random cases at steps, one more layer with a finer k-mesh and more vacuum changed barriers by a mean of 0.02 eV (4% of their mean size) and at most 0.05 eV, and adsorption energies by a mean of 0.01 eV (1% or less of their mean size) and at most 0.01 eV. It changed one case's Ehrlich–Schwoebel barriers by more, from +0.09 to -0.06 eV by a hop, and from -0.07 to -0.16 by exchange. Wider terraces weren't tried. "], "meanings": "An adsorption energy is from the clean slab and the free atom, and is negative where the atom binds. The terrace's hop runs along the step, between the first and second rows behind the edge's own. A barrier for descending counts from the lowest site at the brink, or from the terrace's if the brink has none. An Ehrlich–Schwoebel barrier is the descent's saddle less that of the terrace's hop. In an exchange the adatom takes the place of an atom of the edge, and pushes it out to the step's foot. Exchange on the terrace and along the foot isn't covered, though on some (100) faces it is the terrace's easier move.", "energies_eV": {"barrier for hopping on the terrace": {"r²SCAN+rVV10": 0.051, "PBEsol": 0.041, "RPBE": 0.041}, "barrier for hopping along the step's foot": {"r²SCAN+rVV10": 0.433, "PBEsol": 0.406, "RPBE": 0.379}, "barrier for descending by a hop": {"r²SCAN+rVV10": 0.68, "PBEsol": 0.72, "RPBE": 0.56}, "Ehrlich–Schwoebel barrier, by a hop": {"r²SCAN+rVV10": 0.645, "PBEsol": 0.678, "RPBE": 0.512}, "barrier for descending by exchange": {"r²SCAN+rVV10": 0.159, "PBEsol": 0.091, "RPBE": 0.119}, "Ehrlich–Schwoebel barrier, by exchange": {"r²SCAN+rVV10": 0.124, "PBEsol": 0.049, "RPBE": 0.07}, "energy at the step's foot, from the terrace": {"r²SCAN+rVV10": -0.792, "PBEsol": -0.874, "RPBE": -0.669}, "adsorption energy at the step's foot": {"r²SCAN+rVV10": -3.832, "PBEsol": -4.17, "RPBE": -3.039}}, "agreement_between_methods": ["The barrier for hopping along the step's foot spans 0.054 eV among these 3 methods, or 13% of their mean size.", "The adsorption energy at the step's foot spans 1.131 eV among these 3 methods, or 31% of their mean size.", "Of descent by a hop and descent by exchange, descent by exchange is lower in r²SCAN+rVV10, PBEsol and RPBE.", "They agree on the sign of each energy that more than one of them gives."], "rates_per_second": {"about": "At 25, 100, 250 and 400 °C, for crossing one copy of that saddle from the site that its barrier counts from, by transition-state theory with no tunnelling or recrossing. Every method takes r²SCAN+rVV10's prefactors, which treat the adatom alone, on a held slab, as a quantum harmonic oscillator. The prefactors haven't been checked against measurements, and an error of 0.1 eV in a barrier changes a rate 49-fold at 25 °C and 5.6-fold at 400 °C.", "hopping on the terrace": {"prefactor": "2.1e12, 2.1e12, 2.1e12, 2.1e12 (from vibrations of 2.8, 2.9 and 6.0 THz at the site, and 3.9 and 6.1 THz across the saddle)", "note": "The barrier is under 3 kT from 25 °C in r²SCAN+rVV10, PBEsol and RPBE. The motion is then no longer by separate hops, and the rate is only a scale.", "r²SCAN+rVV10": "2.9e11, 4.3e11, 6.7e11, 8.7e11", "PBEsol": "4.2e11, 5.8e11, 8.4e11, 1.0e12", "RPBE": "4.2e11, 5.8e11, 8.4e11, 1.0e12", "fastest_over_slowest": "1.5, 1.4, 1.2, 1.2"}, "hopping along the step's foot": {"prefactor": "3.1e12, 3.1e12, 3.1e12, 3.1e12 (from vibrations of 3.3, 4.9 and 5.7 THz at the site, and 5.2 and 5.8 THz across the saddle)", "r²SCAN+rVV10": "1.5e5, 4.4e6, 2.1e8, 1.8e9", "PBEsol": "4.2e5, 1.0e7, 3.8e8, 2.8e9", "RPBE": "1.2e6, 2.3e7, 6.8e8, 4.4e9", "fastest_over_slowest": "8.2, 5.4, 3.3, 2.5"}, "descending by a hop": {"prefactor": "2.7e12, 2.7e12, 2.7e12, 2.7e12 (from vibrations of 2.8, 3.0 and 6.0 THz at the site, and 3.5 and 5.4 THz across the saddle)", "r²SCAN+rVV10": "8.7e0, 1.8e3, 7.5e5, 2.2e7", "PBEsol": "1.8e0, 5.1e2, 3.1e5, 1.1e7", "RPBE": "9.3e2, 7.4e4, 1.1e7, 1.7e8", "fastest_over_slowest": "5.1e2, 1.4e2, 35, 16"}, "descending by exchange": {"prefactor": "2.1e12, 2.1e12, 2.1e12, 2.1e12 (assumed to be that for hopping on the terrace, so these rates may be tenfold off or more)", "note": "The barrier is under 3 kT from 100 °C in PBEsol, and from 250 °C in RPBE, and from 400 °C in r²SCAN+rVV10. The motion is then no longer by separate hops, and the rate is only a scale.", "r²SCAN+rVV10": "4.3e9, 1.5e10, 6.1e10, 1.3e11", "PBEsol": "6.1e10, 1.2e11, 2.8e11, 4.4e11", "RPBE": "2.0e10, 5.2e10, 1.5e11, 2.7e11", "fastest_over_slowest": "14, 8.3, 4.5, 3.2"}}, "sites_and_saddles_in_r²SCAN+rVV10": {"terrace site": {"nearest_neighbours_A": "3 Cu at 2.39", "distance_beyond_the_edge's_row_A": -3.58, "height_over_the_edge's_row_A": 1.93, "most_displaced_atom_of_the_slab": "Cu, by 0.04 Å", "adatom's_Bader_charge_e": 0.37, "adatom's_Hirshfeld_moment_muB": 3.44, "cell's_moment_muB": 3.37, "change_in_the_work_function_eV": -0.46, "atoms_around_the_adatom_A": "Fe 0.00 0.00 0.00; Cu -1.29 -0.39 -1.97; Cu 1.30 -0.39 -1.97; Cu 0.00 1.80 -1.58; Cu 0.00 -2.50 -2.29; Cu -2.51 1.74 -1.55; Cu 2.51 1.74 -1.55; Cu 0.00 0.71 -3.84"}, "saddle on the terrace": {"energy_over_the_terrace_site_eV": 0.051, "nearest_neighbours_A": "2 Cu at 2.33, 1 Cu at 2.73, 1 Cu at 2.74", "distance_beyond_the_edge's_row_A": -3.2, "height_over_the_edge's_row_A": 1.9, "most_displaced_atom_of_the_slab": "Cu, by 0.12 Å", "adatom's_Bader_charge_e": 0.37, "adatom's_Hirshfeld_moment_muB": 3.41, "cell's_moment_muB": 3.31, "change_in_the_work_function_eV": -0.46, "adatom's_rough_share_of_the_motion_along_the_path": 0.98, "atoms_around_the_adatom_A": "Fe 0.00 0.00 0.00; Cu -0.67 -0.81 -2.07; Cu 0.69 1.46 -1.68; Cu -1.84 1.33 -1.53; Cu 1.85 -0.75 -1.89; Cu -0.62 3.49 -1.30; Cu 0.62 -2.90 -2.34; Cu -3.16 -0.76 -1.97; Cu 3.16 1.38 -1.60; Cu 0.63 0.33 -3.88"}, "site at the brink": {"energy_over_the_terrace_site_eV": 0.016, "nearest_neighbours_A": "2 Cu at 2.38, 1 Cu at 2.40", "distance_beyond_the_edge's_row_A": -1.41, "height_over_the_edge's_row_A": 1.91, "most_displaced_atom_of_the_slab": "Cu, by 0.05 Å", "adatom's_Bader_charge_e": 0.35, "adatom's_Hirshfeld_moment_muB": 3.44, "cell's_moment_muB": 3.44, "change_in_the_work_function_eV": -0.46, "atoms_around_the_adatom_A": "Fe 0.00 0.00 0.00; Cu -1.30 -0.41 -1.95; Cu 1.30 -0.41 -1.96; Cu 0.00 1.77 -1.63; Cu 0.00 -2.51 -2.28; Cu 2.50 1.70 -1.60; Cu -2.50 1.70 -1.60; Cu 0.00 0.73 -3.84"}, "saddle of the descent by a hop": {"energy_over_the_terrace_site_eV": 0.696, "nearest_neighbours_A": "1 Cu at 2.35, 1 Cu at 2.36", "distance_beyond_the_edge's_row_A": 1.0, "height_over_the_edge's_row_A": 1.67, "most_displaced_atom_of_the_slab": "Cu, by 0.05 Å", "adatom's_Bader_charge_e": 0.31, "adatom's_Hirshfeld_moment_muB": 3.53, "cell's_moment_muB": 3.35, "change_in_the_work_function_eV": -0.44, "adatom's_rough_share_of_the_motion_along_the_path": 0.97, "atoms_around_the_adatom_A": "Fe 0.00 0.00 0.00; Cu 1.30 -0.70 -1.84; Cu -1.31 -0.69 -1.83; Cu 0.00 -2.79 -2.10; Cu 0.00 0.50 -3.57; Cu 3.78 -0.69 -1.82; Cu -3.78 -0.69 -1.82"}, "saddle of the descent by exchange": {"energy_over_the_terrace_site_eV": 0.175, "nearest_neighbours_A": "1 Cu at 2.32, 2 Cu at 2.39", "distance_beyond_the_edge's_row_A": -0.85, "height_over_the_edge's_row_A": 1.6, "most_displaced_atom_of_the_slab": "Cu, by 0.76 Å", "adatom's_Bader_charge_e": 0.34, "adatom's_Hirshfeld_moment_muB": 3.42, "cell's_moment_muB": 3.46, "change_in_the_work_function_eV": -0.32, "adatom's_rough_share_of_the_motion_along_the_path": 0.24, "atoms_around_the_adatom_A": "Fe 0.00 0.00 0.00; Cu 0.00 1.87 -1.38; Cu -1.28 -1.05 -1.73; Cu 1.28 -1.05 -1.73; Cu -2.39 1.10 -1.38; Cu 2.39 1.10 -1.38; Cu 0.00 0.17 -3.55; Cu 0.00 -3.15 -2.09"}, "site at the step's foot": {"energy_over_the_terrace_site_eV": -0.792, "nearest_neighbours_A": "1 Cu at 2.39, 1 Cu at 2.47, 1 Cu at 2.48, 1 Cu at 2.49, 1 Cu at 2.50", "distance_beyond_the_edge's_row_A": 2.16, "height_over_the_edge's_row_A": -0.03, "most_displaced_atom_of_the_slab": "Cu, by 0.09 Å", "adatom's_Bader_charge_e": 0.39, "adatom's_Hirshfeld_moment_muB": 3.36, "cell's_moment_muB": 3.6, "change_in_the_work_function_eV": -0.15, "atoms_around_the_adatom_A": "Fe 0.00 0.00 0.00; Cu -0.01 -0.98 -2.18; Cu 1.26 1.20 -1.75; Cu -1.29 1.20 -1.74; Cu 1.24 -2.14 -0.31; Cu -1.27 -2.13 -0.31; Cu 2.50 -0.94 -2.08; Cu -2.53 -0.94 -2.08; Cu -0.01 3.30 -1.37"}, "saddle along the step's foot": {"energy_over_the_terrace_site_eV": -0.359, "nearest_neighbours_A": "1 Cu at 2.31, 1 Cu at 2.33, 2 Cu at 2.58", "distance_beyond_the_edge's_row_A": 2.15, "height_over_the_edge's_row_A": -0.01, "most_displaced_atom_of_the_slab": "Cu, by 0.21 Å", "adatom's_Bader_charge_e": 0.43, "adatom's_Hirshfeld_moment_muB": 3.43, "cell's_moment_muB": 3.61, "change_in_the_work_function_eV": -0.18, "adatom's_rough_share_of_the_motion_along_the_path": 0.91, "atoms_around_the_adatom_A": "Fe 0.00 0.00 0.00; Cu 0.00 1.32 -1.90; Cu 0.00 -2.31 -0.31; Cu 1.24 -0.92 -2.07; Cu -1.24 -0.92 -2.07; Cu 2.49 1.19 -1.72; Cu -2.50 1.19 -1.72; Cu 2.47 -2.10 -0.33; Cu -2.48 -2.10 -0.33; Cu 1.27 3.34 -1.40; Cu -1.27 3.34 -1.40; Cu 0.00 0.10 -4.05; Cu 0.00 -3.14 -2.57"}}, "clean_surface": {"work_function_eV": {"r²SCAN+rVV10": 4.74, "PBEsol": 4.77, "RPBE": 4.43}}, "free_atom": {"moment_muB": {"r²SCAN+rVV10": 4.0, "PBEsol": 4.0, "RPBE": 4.0}}, "run_times": ["r²SCAN+rVV10 relaxation of a bulk metal in the DFT code (1 atoms): 8 s on 8 vCPUs (AMD EPYC).", "r²SCAN+rVV10 relaxation of a clean slab (96 atoms): 491 s on 16 vCPUs (AMD EPYC).", "search for sites and paths on the learned potential PET-OMat-S v1.0.0 (97 atoms): 197 s on 8 vCPUs (AMD EPYC).", "r²SCAN+rVV10 single points that steer the search in the DFT code, 8 runs (97 atoms): 516 to 2,767 s each on 16 vCPUs (AMD EPYC, AMD EPYC 9755, Intel Xeon, Intel Xeon 6975P-C).", "search for sites and paths on the learned potential PET-OMat-S v1.0.0, corrected to the DFT points so far, 4 runs (97 atoms): 152 to 306 s each on 8 vCPUs (AMD EPYC).", "r²SCAN+rVV10 points that settle a minimum, and its search for lower states, in the DFT code, 4 runs (97 atoms): 740 to 3,340 s each on 16 vCPUs (Intel Xeon).", "r²SCAN+rVV10 points that settle a saddle, and its search for lower states, in the DFT code, 4 runs (97 atoms): 1,745 to 4,590 s each on 16 vCPUs (AMD EPYC, Intel Xeon).", "r²SCAN+rVV10 single point of a clean slab, with the search for lower states, in the DFT code (96 atoms): 958 s on 16 vCPUs (Intel Xeon).", "r²SCAN+rVV10 states of a free atom in the DFT code (1 atoms): 74 s on 8 vCPUs (AMD EPYC).", "r²SCAN+rVV10 single points for the adatom's vibrations in the DFT code, 6 runs (97 atoms): 1,211 to 4,981 s each on 16 vCPUs (Intel Xeon).", "PBEsol relaxation of a bulk metal in the DFT code (1 atoms): 7 s on 8 vCPUs (AMD EPYC).", "PBEsol relaxation of a clean slab, 2 runs (96 atoms): 31 to 380 s each on 16 vCPUs (AMD EPYC).", "PBEsol single point of a clean slab, with the search for lower states, in the DFT code (96 atoms): 314 s on 16 vCPUs (AMD EPYC).", "PBEsol states of a free atom in the DFT code (1 atoms): 20 s on 8 vCPUs (AMD EPYC).", "PBEsol points that settle a minimum, and its search for lower states, in the DFT code, 3 runs (97 atoms): 427 to 1,617 s each on 16 vCPUs (AMD EPYC, Intel Xeon).", "PBEsol points that settle a saddle, and its search for lower states, in the DFT code, 4 runs (97 atoms): 673 to 3,896 s each on 16 vCPUs (AMD EPYC, Intel Xeon).", "RPBE relaxation of a bulk metal in the DFT code (1 atoms): 6 s on 8 vCPUs (AMD EPYC).", "RPBE relaxation of a clean slab, 2 runs (96 atoms): 41 to 372 s each on 16 vCPUs (AMD EPYC).", "RPBE single point of a clean slab, with the search for lower states, in the DFT code (96 atoms): 398 s on 16 vCPUs (AMD EPYC).", "RPBE states of a free atom in the DFT code (1 atoms): 76 s on 8 vCPUs (AMD EPYC).", "RPBE points that settle a minimum, and its search for lower states, in the DFT code, 3 runs (97 atoms): 513 to 1,029 s each on 16 vCPUs (Intel Xeon).", "RPBE points that settle a saddle, and its search for lower states, in the DFT code, 4 runs (97 atoms): 683 to 3,953 s each on 16 vCPUs (AMD EPYC, Intel Xeon)."]}